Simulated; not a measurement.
{"material": "amorphous Ti₀.₉Sn₀.₁O₂ on GaN", "family": "amorphous insulators on GaN and silicon carbide", "design": {"channel": "GaN", "host": "Ti", "guest": "Sn", "share": 0.1, "nitrogen": 0}, "what": "one cell of amorphous Ti₀.₉Sn₀.₁O₂", "formula": "Sn4Ti31O70", "method": "Quenched from the melt with the learned potential PET-MAD, which also gave the vibrations, and relaxed with its cell in r²SCAN (our DFT code). The gap with vibrations is from one snapshot, so its difference from the gap at rest is noisy. A gap is at Γ. It passes over one filled level for every 20 anions, and up to as many empty ones that are spread over fewer than ten atoms. The number of empty levels that are passed over is 1 in r²SCAN, 1 in HSE06, and in dielectric-dependent PBE0 1 at rest and 0 in the snapshot. So those four gaps may not all end on the same level. With no empty level passed over in each, and the same filled ones, the gaps would be 3.16, 4.36, 4.81 and 4.45 eV. Our DFT code is version 0.2.0, and VASP is version 6.6.1, in our patched build r10. PET-MAD gives forces in two ways, as the gradient of its energy and by a quicker direct prediction, which needn't agree with it. This cell was quenched with the gradient, and the glasses in the method's own check against measurements with the direct forces. The optical permittivity is from r²SCAN in VASP.", "check_against_measurements": {"summary": "Barriers for holes were compared with 18 photoemission values from three groups, mostly of simple oxides on GaN. A change of insulator within one group's values was 0.63 eV off, against 1.03 eV for predicting no change, but among the metal oxides alone it was hardly better than predicting no change. Barriers for electrons failed the same check (1.6 eV off, no better than no change), and oxynitrides, the interface's own dipole and the other properties are unchecked.", "properties": {"barrier for holes": {"bar": "missed, with an error in a change of 0.63 eV, where 0.5 was allowed and predicting no change gives 1.03", "least_change_taken_as_resolved": "0.65 eV"}}, "failed": {"barrier for electrons": "an error in a change of 1.63 eV, against a bar of 0.50 and 1.60 for predicting no change"}}, "known_limit": "Against 12 measured cases on GaN and SiC, ten of this method's conduction edges were within about 0.8 eV, as often high as low. MgO's was about 3 eV too low, and that of an oxide of Al and Ti 1.5 eV too high. So a change in the barrier for electrons between insulators was no better than predicting none.", "caveats": ["By our own rule, a cell is partly crystallised if its cations' strongest Bragg peak is over half a perfect crystal's. Glassy ones have 0.15 to 0.4 of it, and some lie between.", "The hybrid's gaps of these glasses can miss those of real films by about 2 eV either way. Silica's is 9.9 eV against a measured 8.9 (Afanas'ev and Stesmans, 2000), and MgO's barriers on GaN are 2.3 eV for holes and 0.1 for electrons, against a measured 1.2 and 2.8 (Supardan and colleagues, 2019)."], "quench_ps": 14.7, "partly_crystallised": false, "density_g_cm3": 3.658, "optical_permittivity_zz": 4.62, "gap_ev": {"r2scan": 3.257, "hse06": 4.434, "dielectric_dependent_pbe0": 4.879, "dielectric_dependent_pbe0_with_vibrations": 4.453}, "cations": {"Sn": {"anions_around": 5.5, "median_bond_angstrom": 2.028}, "Ti": {"anions_around": 5.258, "median_bond_angstrom": 1.919}}, "largest_force_left_ev_angstrom": 0.132, "structure_from_learned_potential": {"lattice_angstrom": [[11.272, 0.0, 0.0], [0.0, 11.272, 0.0], [0.0, 0.0, 11.272]], "sites_fractional": [["O", 0.3599, 0.1989, 0.2711], ["Ti", 0.0727, 0.2411, 0.9654], ["Ti", 0.1467, 0.955, 0.0901], ["O", 0.6804, 0.4808, 0.2902], ["Ti", 0.3621, 0.4432, 0.4748], ["O", 0.0068, 0.4071, 0.5548], ["O", 0.2013, 0.4951, 0.4155], ["Ti", 0.9548, 0.2647, 0.5208], ["O", 0.6928, 0.4826, 0.641], ["O", 0.8576, 0.5057, 0.8011], ["Ti", 0.241, 0.1663, 0.4125], ["O", 0.3141, 0.2952, 0.4726], ["O", 0.1056, 0.1935, 0.522], ["Ti", 0.6628, 0.64, 0.6237], ["O", 0.5117, 0.1172, 0.1143], ["O", 0.4599, 0.5601, 0.0577], ["O", 0.0775, 0.1063, 0.0674], ["O", 0.2918, 0.6869, 0.2234], ["O", 0.5311, 0.8253, 0.8335], ["Ti", 0.6559, 0.7962, 0.1108], ["O", 0.7436, 0.3914, 0.9798], ["O", 0.2778, 0.9351, 0.1817], ["Ti", 0.2311, 0.5422, 0.2637], ["O", 0.9036, 0.2066, 0.9107], ["O", 0.8615, 0.8305, 0.9203], ["O", 0.2511, 0.4039, 0.1757], ["O", 0.9508, 0.2854, 0.1152], ["Ti", 0.9928, 0.1614, 0.2276], ["O", 0.0845, 0.565, 0.2013], ["O", 0.9195, 0.1698, 0.6633], ["O", 0.896, 0.0364, 0.2184], ["Ti", 0.7168, 0.4382, 0.8086], ["Ti", 0.4965, 0.6711, 0.9536], ["Ti", 0.8799, 0.8811, 0.2544], ["O", 0.4716, 0.7988, 0.0681], ["O", 0.0205, 0.8509, 0.1371], ["O", 0.0391, 0.6466, 0.5065], ["O", 0.7414, 0.0014, 0.7825], ["Ti", 0.3113, 0.1969, 0.8312], ["O", 0.0628, 0.7085, 0.9103], ["Ti", 0.5178, 0.0273, 0.5125], ["O", 0.782, 0.3176, 0.4955], ["O", 0.4987, 0.6637, 0.6406], ["O", 0.9187, 0.5791, 0.0276], ["O", 0.7117, 0.2817, 0.7424], ["O", 0.5481, 0.0758, 0.3567], ["Ti", 0.1052, 0.8406, 0.8056], ["Sn", 0.5346, 0.5177, 0.2099], ["O", 0.3658, 0.3389, 0.7924], ["O", 0.929, 0.2395, 0.3565], ["Ti", 0.0903, 0.1003, 0.6888], ["Ti", 0.9785, 0.4678, 0.1353], ["O", 0.1149, 0.5366, 0.7299], ["O", 0.4406, 0.1046, 0.8745], ["Ti", 0.3814, 0.8164, 0.2111], ["Ti", 0.6253, 0.312, 0.5568], ["O", 0.6611, 0.6969, 0.9831], ["Ti", 0.5605, 0.0666, 0.9768], ["O", 0.4097, 0.5138, 0.3339], ["O", 0.4929, 0.3467, 0.1548], ["Ti", 0.9394, 0.7487, 0.0298], ["Ti", 0.0475, 0.8077, 0.5208], ["O", 0.5867, 0.3033, 0.3941], ["O", 0.4508, 0.8508, 0.353], ["O", 0.9429, 0.8513, 0.3959], ["Ti", 0.1167, 0.5253, 0.5696], ["Ti", 0.4217, 0.7868, 0.7273], ["O", 0.2965, 0.5232, 0.6061], ["O", 0.5704, 0.1622, 0.5862], ["Sn", 0.4213, 0.499, 0.7351], ["O", 0.0415, 0.9934, 0.7968], ["O", 0.3765, 0.6473, 0.835], ["Ti", 0.3435, 0.2839, 0.1343], ["Ti", 0.5421, 0.1992, 0.2645], ["O", 0.2542, 0.8352, 0.7302], ["Sn", 0.014, 0.5404, 0.8675], ["Ti", 0.7161, 0.8533, 0.8452], ["Ti", 0.8047, 0.1531, 0.7881], ["O", 0.7307, 0.745, 0.7265], ["O", 0.1241, 0.2241, 0.816], ["O", 0.6934, 0.6755, 0.4734], ["O", 0.1004, 0.9755, 0.5745], ["Ti", 0.7857, 0.2588, 0.0417], ["O", 0.3308, 0.0464, 0.4705], ["O", 0.7105, 0.8915, 0.2638], ["Ti", 0.2627, 0.9333, 0.5791], ["O", 0.1346, 0.1313, 0.2928], ["O", 0.6895, 0.1622, 0.9494], ["O", 0.491, 0.4137, 0.5845], ["O", 0.5725, 0.5211, 0.8354], ["Sn", 0.6165, 0.8028, 0.3847], ["O", 0.1836, 0.9008, 0.9542], ["O", 0.212, 0.8104, 0.4915], ["O", 0.8887, 0.4458, 0.2611], ["O", 0.2622, 0.2291, 0.995], ["O", 0.582, 0.6962, 0.2331], ["O", 0.2566, 0.0913, 0.703], ["O", 0.0687, 0.4101, 0.9783], ["Ti", 0.7666, 0.3527, 0.3263], ["O", 0.8211, 0.7549, 0.1472], ["O", 0.431, 0.9098, 0.6169], ["O", 0.6359, 0.9243, 0.513], ["O", 0.7168, 0.2461, 0.2021], ["O", 0.0161, 0.7915, 0.6806], ["O", 0.655, 0.9283, 0.0063]]}, "structure_after_r2scan": {"lattice_angstrom": [[10.897, -0.144, -0.325], [-0.144, 11.425, 0.254], [-0.325, 0.254, 11.242]], "sites_fractional": [["O", 0.3646, 0.2146, 0.2253], ["Ti", 0.0754, 0.2443, 0.9628], ["Ti", 0.1571, 0.9611, 0.0984], ["O", 0.6938, 0.4997, 0.2731], ["Ti", 0.339, 0.441, 0.4532], ["O", 0.0084, 0.4026, 0.536], ["O", 0.1891, 0.5207, 0.392], ["Ti", 0.9434, 0.2624, 0.5173], ["O", 0.6795, 0.4622, 0.6247], ["O", 0.825, 0.5439, 0.7721], ["Ti", 0.218, 0.1527, 0.4415], ["O", 0.2825, 0.2977, 0.4212], ["O", 0.1026, 0.1931, 0.5434], ["Ti", 0.693, 0.6242, 0.6392], ["O", 0.5438, 0.0967, 0.1226], ["O", 0.3676, 0.5953, 0.0959], ["O", 0.0956, 0.1115, 0.0745], ["O", 0.2802, 0.7265, 0.2698], ["O", 0.5376, 0.8052, 0.8575], ["Ti", 0.6592, 0.7858, 0.131], ["O", 0.7685, 0.3786, 0.959], ["O", 0.2959, 0.9573, 0.1946], ["Ti", 0.2319, 0.577, 0.2451], ["O", 0.9103, 0.1931, 0.9097], ["O", 0.8697, 0.802, 0.933], ["O", 0.1894, 0.4159, 0.1683], ["O", 0.9627, 0.2785, 0.1102], ["Ti", 0.9973, 0.1563, 0.2297], ["O", 0.0825, 0.6122, 0.1624], ["O", 0.9143, 0.1611, 0.6616], ["O", 0.8882, 0.0412, 0.1992], ["Ti", 0.7114, 0.4163, 0.7974], ["Ti", 0.4444, 0.6877, 0.9864], ["Ti", 0.8917, 0.8841, 0.2469], ["O", 0.4619, 0.8228, 0.0818], ["O", 0.0295, 0.855, 0.1463], ["O", 0.0257, 0.655, 0.4959], ["O", 0.7404, 0.9929, 0.7847], ["Ti", 0.3095, 0.1947, 0.833], ["O", 0.0773, 0.699, 0.9173], ["Ti", 0.5303, 0.026, 0.5028], ["O", 0.7815, 0.3227, 0.4776], ["O", 0.5163, 0.645, 0.6505], ["O", 0.9128, 0.5665, 0.0175], ["O", 0.7117, 0.2666, 0.7358], ["O", 0.5509, 0.0939, 0.3524], ["Ti", 0.1199, 0.8331, 0.8192], ["Sn", 0.5324, 0.5382, 0.1994], ["O", 0.3569, 0.3295, 0.7712], ["O", 0.9344, 0.2305, 0.3547], ["Ti", 0.0837, 0.0885, 0.6946], ["Ti", 0.0123, 0.4625, 0.124], ["O", 0.0936, 0.5367, 0.7184], ["O", 0.4362, 0.1009, 0.8938], ["Ti", 0.3929, 0.8369, 0.2375], ["Ti", 0.6144, 0.3179, 0.5331], ["O", 0.5997, 0.642, 0.0507], ["Ti", 0.5656, 0.0445, 0.9865], ["O", 0.3986, 0.5071, 0.3148], ["O", 0.4863, 0.3829, 0.1246], ["Ti", 0.9587, 0.7234, 0.052], ["Ti", 0.0588, 0.8092, 0.5272], ["O", 0.576, 0.3193, 0.3721], ["O", 0.4683, 0.8751, 0.382], ["O", 0.951, 0.8665, 0.393], ["Ti", 0.1065, 0.5324, 0.5595], ["Ti", 0.4415, 0.7706, 0.7303], ["O", 0.2848, 0.5199, 0.5927], ["O", 0.5715, 0.1655, 0.5703], ["Sn", 0.4192, 0.4916, 0.7208], ["O", 0.0374, 0.9748, 0.7979], ["O", 0.3811, 0.6299, 0.8357], ["Ti", 0.3246, 0.332, 0.1234], ["Ti", 0.536, 0.2084, 0.2461], ["O", 0.2778, 0.8334, 0.7532], ["Sn", 0.9925, 0.5531, 0.8518], ["Ti", 0.7262, 0.8482, 0.8515], ["Ti", 0.8039, 0.1434, 0.7871], ["O", 0.7258, 0.7536, 0.7297], ["O", 0.1237, 0.2068, 0.8165], ["O", 0.7181, 0.6773, 0.4918], ["O", 0.1086, 0.9762, 0.5741], ["Ti", 0.7926, 0.2482, 0.0382], ["O", 0.3414, 0.0509, 0.4897], ["O", 0.7135, 0.8815, 0.2635], ["Ti", 0.2794, 0.938, 0.6046], ["O", 0.1332, 0.1004, 0.3115], ["O", 0.6939, 0.1455, 0.9488], ["O", 0.4683, 0.403, 0.566], ["O", 0.5675, 0.4681, 0.8302], ["Sn", 0.6358, 0.8085, 0.4074], ["O", 0.195, 0.8994, 0.9683], ["O", 0.2262, 0.81, 0.5195], ["O", 0.9156, 0.4413, 0.2456], ["O", 0.2629, 0.2615, 0.9879], ["O", 0.561, 0.7094, 0.2635], ["O", 0.2604, 0.0811, 0.7133], ["O", 0.0537, 0.4108, 0.9527], ["Ti", 0.7758, 0.369, 0.3078], ["O", 0.8268, 0.743, 0.1554], ["O", 0.4551, 0.9011, 0.6274], ["O", 0.6676, 0.9401, 0.5143], ["O", 0.7183, 0.2644, 0.1896], ["O", 0.0335, 0.7809, 0.686], ["O", 0.6733, 0.9027, 0.0143]]}, "run_times": ["r²SCAN and HSE06 on the channel's crystal in our DFT code (4 atoms): 11 s on 16 vCPUs (Intel Xeon).", "melt and quench of the insulator on the channel with PET-MAD, 10 runs (288 atoms): 1,511 to 2,549 s each on 16 vCPUs (AMD EPYC).", "r²SCAN relaxation of the stack in our DFT code, 10 runs (378 atoms): 548 to 1,184 s each on 16 vCPUs (Intel Xeon).", "melt, quench and vibrations of the glass with PET-MAD, on its energy's gradient, 6 runs (105 atoms): 10,091 to 10,560 s each on 4 vCPUs (AMD EPYC).", "r²SCAN relaxation of the glass in our DFT code, 6 runs (105 atoms): 224 to 748 s each on 16 vCPUs (AMD EPYC, Intel Xeon).", "levels of the glass in our DFT code, once with HSE06 and twice with dielectric-dependent PBE0, 6 runs (105 atoms): 356 to 1,175 s each on 16 vCPUs (AMD EPYC, Intel Xeon)."]}